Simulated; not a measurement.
{"subject": "Diffusion of one Ta adatom on Pt(111) under 3% of biaxial compression", "series": ["Adatoms on Pt(111) under 3% of biaxial compression, in which the adatom changes", "Ta adatoms on Pt(111), under strain, in which the biaxial strain changes"], "substrate": "The cell has Pt₆₄ and one adatom, in 10.77 × 10.77 Å at 60°, and is 22.3 Å high. It was cut from the fcc crystal (a = 3.926 Å in r²SCAN+rVV10), with close-packed rows along x, and its lowest 32 atoms are held. The clean slab was relaxed in each semilocal method, also from one random shake, which found nothing lower by over 0.02 eV. No other reconstruction was tried, whatever the real face does.", "method": {"r²SCAN+rVV10": "Plane-wave PAW in the DFT code, with a cutoff of 570 eV (the middle of a smooth one), 3 × 3 k-points centred on Γ, Gaussian smearing of 0.15 eV extrapolated to zero, and a dipole correction. Sites and saddles were run without spin, unless a test of each found a lower magnetic state. Each site and saddle is converged to 0.03 eV/Å on DFT's own forces, and each saddle's DFT curvature along its path is negative or nearly zero, unless a doubt says otherwise. Forces had an SCF tolerance of 1e-6 eV an atom, which is looser than the default. Each energy had the default, and the program's search for lower electronic states.", "PBEsol": "Converged in the same way at its own lattice constant (-0.2%), with a cutoff of 420 eV. Its points began at r²SCAN+rVV10's, and it had no search of its own for other sites or paths.", "RPBE": "Converged in the same way at its own lattice constant (+1.7%), with a cutoff of 420 eV. Its points began at r²SCAN+rVV10's, and it had no search of its own for other sites or paths.", "search": "The learned potential PET-MAD-S v1.6.0 and then PET-OMAD-S v1.0.0, corrected to this case's 29 r²SCAN+rVV10 points, proposed the structures. From 6 unlike places it found 3 sites and traced 2 paths between sites, and 6 exchanges with one surface atom, of which DFT followed the lowest if it came within about 0.6 eV of the hops. Every energy here is DFT's, but which sites a saddle joins, and the stability of each point in other directions, rest on that corrected potential. An exchange that DFT didn't follow can still end far below the adatom's lowest site.", "left_out": "The energies have no zero-point or thermal part, and no spin–orbit coupling. The cell is neutral, and the surface has no defects but those named."}, "known_errors": ["No measurement on a strained, capped, alloyed or partly covered metal was compared. Against 87 measured barriers on flat faces, mostly of metals, r²SCAN+rVV10's median error is 26% (0.08 eV), more often too high than too low, which misses our mark of 20%. Between cases that share an adatom or a substrate and differ by over 0.1 eV, it has the right order in 169 of 186 pairs, with a mean error of 47% of the mean difference. The measurements have errors too, and those of different laboratories sometimes differ severalfold. On the 67 that all three have, the median errors are 25% in r²SCAN+rVV10, 26% in PBEsol and 19% in RPBE.", "Against 26 measured adsorption energies of metal atoms, nearly all on metals, r²SCAN+rVV10's median error is 26% (0.53 eV; always guessing the measured median gives 15%), and it binds too strongly in 21. That misses our mark of 10%.", "A harder search from other starts, begun on another potential, was made for 24 random cases of this sort. It changed none of 31 barriers by over 0.03 eV, and 2 more had a value in only one of the searches. Rearranged structures are only met by chance, and it met one over 0.1 eV below the usual search's lowest in 1 of those cases. In one its lowest site was 1.6 eV (20%) higher.", "In 15 random cases on flat metals, two more layers with a finer k-mesh and more vacuum changed barriers by a mean of 0.01 eV (2% of their mean size) and at most 0.03 eV, and adsorption energies by a mean of 0.04 eV (1% or less of their mean size) and at most 0.14 eV. In 1 case the larger cell gave no barrier. In one more the two cells' lowest sites were unlike structures, 2.8 eV apart.", "In 11 random cases on flat metals, a wider cell changed barriers by a mean of 0.01 eV (3% of their mean size) and at most 0.07 eV, and adsorption energies by a mean of 0.04 eV (1% of their mean size) and at most 0.11 eV. In one more the two cells' lowest sites were unlike structures, 1.1 eV apart."], "meanings": "An adsorption energy is from the clean slab and the free atom, and is negative where the atom binds. A barrier for hopping is the highest saddle on the lowest route that was found from the adatom's lowest site to a copy of it, less that site's energy. A structure counts as rearranged, and not as a site, if an atom of the slab has left its place, or if the adatom lies over 2 Å below where it would touch the slab from above (by covalent radii).", "doubts": ["Some of these results are doubtful; see the notes after them."], "energies_eV": {"barrier for hopping, in the easiest direction": {"r²SCAN+rVV10": 0.066, "PBEsol": 0.091, "RPBE": 0.081}, "adsorption energy": {"r²SCAN+rVV10": -7.933, "PBEsol": -8.37, "RPBE": -7.089}}, "agreement_between_methods": ["The barrier for hopping spans 0.025 eV among these 3 methods, or 32% of their mean size.", "The adsorption energy spans 1.281 eV among these 3 methods, or 16% of their mean size.", "They agree on the sign of each energy that more than one of them gives."], "rates_per_second": {"about": "At 25, 100, 250 and 400 °C, for crossing one copy of that saddle from the site that its barrier counts from, by transition-state theory with no tunnelling or recrossing. Every method takes r²SCAN+rVV10's prefactors, which treat the adatom alone, on a held slab, as a quantum harmonic oscillator. The prefactors haven't been checked against measurements, and an error of 0.1 eV in a barrier changes a rate 49-fold at 25 °C and 5.6-fold at 400 °C.", "hopping, in the easiest direction": {"prefactor": "3.4e12, 3.4e12, 3.4e12, 3.4e12 (from vibrations of 3.6, 3.6 and 6.2 THz at the site, and 3.8 and 6.2 THz across the saddle)", "note": "The barrier is under 3 kT from 25 °C in r²SCAN+rVV10, and from 100 °C in PBEsol and RPBE. The motion is then no longer by separate hops, and the rate is only a scale.", "r²SCAN+rVV10": "2.6e11, 4.3e11, 7.8e11, 1.1e12", "PBEsol": "9.8e10, 2.0e11, 4.5e11, 7.0e11", "RPBE": "1.5e11, 2.7e11, 5.6e11, 8.3e11", "fastest_over_slowest": "2.6, 2.2, 1.7, 1.5"}}, "routes_in_r²SCAN+rVV10": {"barrier for hopping, in the easiest direction": "Routes of this height span the whole plane. On the corrected potential one of them has 4 moves, of 0.7, 0.8, 0.8 and 0.7 Å, and advances by (2.7, 0.0) Å."}, "sites_and_saddles_in_r²SCAN+rVV10": {"lowest site": {"place": "an fcc hollow (above no atom of the second layer)", "nearest_neighbours_A": "3 Pt at 2.35", "height_over_the_clean_slab's_outermost_atom_A": 1.85, "most_displaced_atom_of_the_slab": "Pt, by 0.22 Å", "adatom's_Bader_charge_e": 1.42, "adatom's_Hirshfeld_moment_muB": 0.0, "change_in_the_work_function_eV": -1.46, "atoms_around_the_adatom_A": "Ta 0.00 0.00 0.00; Pt 1.44 -0.83 -1.66; Pt 0.00 1.67 -1.66; Pt -1.45 -0.83 -1.66; Pt 2.71 1.57 -1.84; Pt 0.00 -3.13 -1.84; Pt -2.71 1.57 -1.84"}, "saddle of the hop": {"energy_over_the_lowest_site_eV": 0.066, "place": "0.3 Å from an hcp hollow (above an atom of the second layer)", "nearest_neighbours_A": "2 Pt at 2.34, 1 Pt at 2.42", "height_over_the_clean_slab's_outermost_atom_A": 1.77, "most_displaced_atom_of_the_slab": "Pt, by 0.31 Å", "adatom's_Bader_charge_e": 1.43, "adatom's_Hirshfeld_moment_muB": 0.0, "change_in_the_work_function_eV": -1.38, "adatom's_rough_share_of_the_motion_along_the_path": 0.52, "atoms_around_the_adatom_A": "Ta 0.00 0.00 0.00; Pt 0.31 -1.51 -1.76; Pt -1.16 1.04 -1.75; Pt 1.66 0.97 -1.46; Pt -2.40 -1.38 -1.53; Pt 3.02 -1.40 -1.75; Pt 0.29 3.32 -1.76; Pt 0.28 0.17 -4.10"}, "other site 1": {"energy_over_the_lowest_site_eV": 0.007, "place": "a bridge", "nearest_neighbours_A": "2 Pt at 2.35, 1 Pt at 2.61, 1 Pt at 2.62", "height_over_the_clean_slab's_outermost_atom_A": 1.75, "most_displaced_atom_of_the_slab": "Pt, by 0.46 Å", "adatom's_Bader_charge_e": 1.46, "adatom's_Hirshfeld_moment_muB": 0.0, "change_in_the_work_function_eV": -1.29, "atoms_around_the_adatom_A": "Ta 0.00 0.00 0.00; Pt 0.73 -1.30 -1.81; Pt -0.76 1.28 -1.81; Pt 1.95 1.13 -1.31; Pt -1.97 -1.14 -1.31; Pt 0.67 3.54 -1.75; Pt 3.40 -1.19 -1.75; Pt -0.69 -3.55 -1.75; Pt -3.42 1.18 -1.75; Pt 0.70 0.40 -4.09"}, "other site 2": {"energy_over_the_lowest_site_eV": 0.035, "place": "an hcp hollow (above an atom of the second layer)", "nearest_neighbours_A": "1 Pt at 2.35, 2 Pt at 2.36", "height_over_the_clean_slab's_outermost_atom_A": 1.8, "most_displaced_atom_of_the_slab": "Pt, by 0.17 Å", "adatom's_Bader_charge_e": 1.42, "adatom's_Hirshfeld_moment_muB": 0.0, "change_in_the_work_function_eV": -1.45, "atoms_around_the_adatom_A": "Ta 0.00 0.00 0.00; Pt -1.44 0.83 -1.67; Pt 1.44 0.83 -1.67; Pt 0.00 -1.66 -1.67; Pt 0.00 3.14 -1.76; Pt -2.72 -1.57 -1.76; Pt 2.72 -1.57 -1.76; Pt 0.00 0.00 -4.11"}}, "clean_surface": {"work_function_eV": {"r²SCAN+rVV10": 5.86, "PBEsol": 5.83, "RPBE": 5.59}, "top_layer's_d_band_centre_from_the_Fermi_level_eV": {"r²SCAN+rVV10": {"Pt": -2.46}}}, "free_atom": {"moment_muB": {"r²SCAN+rVV10": 3.0, "PBEsol": 3.0, "RPBE": 3.0}}, "notes_on_the_results": {"doubts": ["For the lowest site, saddle of the hop, other site 1, other site 2 and clean slab, the program warned in r²SCAN+rVV10 that it couldn't rule out a lower magnetic state."]}, "run_times": ["r²SCAN+rVV10 relaxation of a bulk metal in the DFT code (1 atoms): 10 s on 8 vCPUs (AMD EPYC).", "r²SCAN+rVV10 relaxation of a clean slab (64 atoms): 1,157 s on 16 vCPUs (AMD EPYC).", "search for sites and paths on the learned potential PET-MAD-S v1.6.0 (65 atoms): 1,070 s on 8 vCPUs (AMD EPYC).", "r²SCAN+rVV10 single points that steer the search in the DFT code, 10 runs (65 atoms): 16 to 33 s each on one H100.", "search for sites and paths on the learned potential PET-OMAD-S v1.0.0, corrected to the DFT points so far, 4 runs (65 atoms): 64 to 259 s each on 8 vCPUs (AMD EPYC, Intel Xeon).", "r²SCAN+rVV10 points that settle a minimum, and its search for lower states, in the DFT code, 3 runs (65 atoms): 71 to 80 s each on one H100.", "r²SCAN+rVV10 points that settle a saddle, and its search for lower states, in the DFT code, 2 runs (65 atoms): 76 to 104 s each on one H100.", "r²SCAN+rVV10 single point of a clean slab, with the search for lower states, in the DFT code (64 atoms): 2,560 s on 16 vCPUs (Intel Xeon).", "r²SCAN+rVV10 states of a free atom in the DFT code (1 atoms): 64 s on 8 vCPUs (AMD EPYC).", "r²SCAN+rVV10 single points for the adatom's vibrations in the DFT code, 2 runs (65 atoms): 26 to 30 s each on one H100.", "PBEsol relaxation of a bulk metal in the DFT code (1 atoms): 7 s on 8 vCPUs (AMD EPYC).", "PBEsol relaxation of a clean slab, 2 runs (64 atoms): 22 to 291 s each on 16 vCPUs (AMD EPYC, Intel Xeon 6975P-C).", "PBEsol single point of a clean slab, with the search for lower states, in the DFT code (64 atoms): 291 s on 16 vCPUs (AMD EPYC 9755).", "PBEsol states of a free atom in the DFT code (1 atoms): 16 s on 8 vCPUs (AMD EPYC).", "PBEsol points that settle a minimum, and its search for lower states, in the DFT code, 3 runs (65 atoms): 26 to 33 s each on one H100.", "PBEsol points that settle a saddle, and its search for lower states, in the DFT code, 2 runs (65 atoms): 31 to 34 s each on one H100.", "RPBE relaxation of a bulk metal in the DFT code (1 atoms): 8 s on 8 vCPUs (AMD EPYC).", "RPBE relaxation of a clean slab, 2 runs (64 atoms): 16 to 419 s each on 16 vCPUs (AMD EPYC, Intel Xeon 6975P-C).", "RPBE single point of a clean slab, with the search for lower states, in the DFT code (64 atoms): 223 s on 16 vCPUs (AMD EPYC).", "RPBE states of a free atom in the DFT code (1 atoms): 17 s on 8 vCPUs (AMD EPYC).", "RPBE points that settle a minimum, and its search for lower states, in the DFT code, 3 runs (65 atoms): 25 to 40 s each on one H100.", "RPBE points that settle a saddle, and its search for lower states, in the DFT code, 2 runs (65 atoms): 28 to 32 s each on one H100."]}